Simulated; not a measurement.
{"formula": "Te2S3Cl", "space_group": "P-1", "property": "relaxed structure and formation energy", "method": {"name": "r²SCAN+rVV10", "program": "dft", "known_error": "On layered crystals in our tests, it missed measured formation enthalpies by 0.08 eV per atom and volumes by 1.9% on average. Its competing phases and elements may have used any of our builds. Put on one zero, their energies agreed within 0.13 meV per atom in nine of ten, but about one magnetic run in fifty ended in another state."}, "notes": ["A learned potential took the relaxation's first steps, and DFT finished it. No distortion of lower symmetry was looked for, except any that an order of spins or orbitals brings, so the crystal may be unstable against one.", "The values with spin–orbit coupling rest on a further run, with no atom moved. All the others leave it out.", "The hull is built from a list of measured and predicted phases of these elements, in the same method. Most of those were relaxed by a learned potential and then loosely by DFT, which in a few left the potential's cell as it was.", "A label such as Te1 counts that element's sites, in the structure's order.", "Our list of phases has no other structure of this formula, so none was compared.", "The gap in r²SCAN+rVV10 is typically 20 to 30% too narrow, by our tests."], "structure": {"cell": {"a": 6.224, "b": 6.98, "c": 8.363, "alpha": 95.57, "beta": 109.83, "gamma": 103.47}, "sites": [["Te", "2i", 0.0606, 0.0841, 0.2219], ["Te", "2i", 0.2865, 0.6575, 0.2242], ["S", "2i", 0.0743, 0.6062, 0.8192], ["S", "2i", 0.2779, 0.1353, 0.0229], ["S", "2i", 0.434, 0.6183, 0.5299], ["Cl", "2i", 0.2823, -0.0038, 0.6365]], "relaxed_in": "r²SCAN+rVV10", "before_relaxation": {"source": "a calculated one from the Alexandria database", "space_group": "P-1", "cell": {"a": 6.798, "b": 7.176, "c": 8.491, "alpha": 94.24, "beta": 111.75, "gamma": 106.38}, "sites": [["Te", "2i", 0.0492, 0.0824, 0.2195], ["Te", "2i", 0.2897, 0.6555, 0.2221], ["S", "2i", 0.0561, 0.6088, 0.8166], ["S", "2i", 0.2656, 0.1428, 0.0352], ["S", "2i", 0.4493, 0.6189, 0.5282], ["Cl", "2i", 0.279, 0.0039, 0.6559]]}}, "values": {"formation_energy_eV_per_atom": -0.145, "energy_above_hull_meV_per_atom": 32, "cohesive_energy_eV_per_atom": 2.74, "band_gap_eV": 1.2, "gap_is_direct": false, "least_direct_gap_eV": 1.34, "density_g_per_cm3": 3.94, "volume_Å3_per_atom": 27.18, "magnetic_order": "none", "formation_energy_with_spin_orbit_eV_per_atom": -0.139, "band_gap_with_spin_orbit_eV": 1.18, "least_direct_gap_with_spin_orbit_eV": 1.3, "dimensions_of_bonding": 2, "is_polar": false, "nearest_neighbours_Å": {"S–S": 2.1, "Te–S": 2.44, "Te–Cl": 2.75}, "neighbours": {"Te1": "3 S (1 at 2.44, 1 at 2.48 and 1 at 2.51 Å) and 1 Cl at 2.75 Å", "Te2": "2 S at 2.44 and 2.47 Å (87° apart) and 1 Cl at 2.95 Å", "S1": "2 Te at 2.44 and 2.51 Å (105° apart)", "S2": "2 Te at 2.44 and 2.48 Å (92° apart)", "S3": "1 S at 2.10 Å and 1 Te at 2.47 Å (S–S–Te 92°)", "Cl": "2 Te at 2.75 and 2.95 Å (125° apart)"}, "lowest_mixture_of_other_formulas": [{"formula": "TeS7Cl2", "space_group": "Pnma", "share_of_atoms": 0.714, "formation_energy_eV_per_atom": -0.213, "structure_is_from": "the Materials Project"}, {"formula": "Te", "share_of_atoms": 0.226}, {"formula": "Te3Cl2", "space_group": "P2_1/c", "share_of_atoms": 0.059, "formation_energy_eV_per_atom": -0.421, "structure_is_from": "the Materials Project"}], "energy_above_that_mixture_meV_per_atom": 32}, "notes_on_the_results": {"notes": ["Through its 3 S and 1 Cl, Te1 shares an edge with 1 Te, and corners with 2 Te (Te–S/Cl–Te 105 to 125°). Through its 2 S and 1 Cl, Te2 shares corners with 2 Te (Te–S/Cl–Te 105 to 125°).", "The strongest bonds, judged by their lengths, form layers, and the shortest contact between those is Te–S at 3.14 Å.", "The formation energy is relative to trigonal Te, orthorhombic S₈ and Cl₂ molecules.", "No moments survive from a start with parallel spins.", "The band gap is indirect, from a point near k = (−0.01, 0.05, 0.43) to a point near k = (0.3, −0.21, 0.24). The least direct gap lies at a point near k = (0.09, −0.16, 0.48). Here k is in the reciprocal axes of the conventional cell."]}, "run_times": {"relaxation_and_ground_state": ["The learned potential PET-MAD, first guess at the structure, which DFT may not use (12 atoms): 14 s on 4 vCPUs (AMD EPYC).", "r²SCAN+rVV10 single point (12 atoms, 36 k-points, spin-polarised): 9 s on 16 vCPUs (Intel Xeon).", "r²SCAN+rVV10 single point (12 atoms, 18 k-points): 12 s on 4 vCPUs (Intel Xeon).", "r²SCAN+rVV10 relaxation, 2 runs (12 atoms): 15 s (120 k-points, 2 steps) and 17 s (36 k-points, 13 steps) on 16 vCPUs (Intel Xeon).", "r²SCAN+rVV10 single point with band energies, 3 runs (12 atoms, 36 k-points): from 7 s (bands at 53 k-points) to 10 s (bands at 60 k-points) on 16 vCPUs (Intel Xeon), summing to 27 s.", "r²SCAN+rVV10+SOC single point with band energies (12 atoms, 18 k-points, bands at 17 k-points): 13 s on 16 vCPUs (Intel Xeon).", "Together these used 23 vCPU-minutes."]}}